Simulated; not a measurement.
{"formula": "Cs2AgVS4", "space_group": "Fddd", "property": "relaxed structure and ground state", "method": {"name": "rev-vdW-DF2", "program": "VASP 6.6.1", "in_general": "The crystal is relaxed with density functional theory in VASP, a plane-wave PAW code, using rev-vdW-DF2, a nonlocal van der Waals functional, with spin. DFT starts from a learned potential's guess (PET-MAD or PET-OMat) where that lies near the starting structure, and from the starting structure too where the guess goes far. A few collinear magnetic orders are tried wherever a moment survives, and the relaxation keeps the starting symmetry unless such an order lowers it. All this is at 0 K, for perfectly ordered crystals, without zero-point energy, spin–orbit coupling or a Hubbard U. VASP gives the energies, forces and stresses, and our own optimiser moves the atoms and the cell, with the stress corrected for the finite cutoff."}, "structure": {"origin_choice": 2, "cell": {"a": 5.801, "b": 13.948, "c": 23.984}, "sites": [["Cs", "16g", 0.125, 0.125, 0.445], ["Ag", "8a", 0.125, 0.125, 0.125], ["V", "8b", 0.125, 0.125, 0.625], ["S", "32h", 0.0799, 0.2818, 0.9287]], "relaxed_in": "rev-vdW-DF2", "starting_structure": "a measured one from the Crystallography Open Database", "before_relaxation": {"space_group": "Fddd", "origin_choice": 2, "cell": {"a": 5.846, "b": 13.943, "c": 24.241}, "sites": [["Cs", "16g", 0.125, 0.125, 0.446], ["Ag", "8a", 0.125, 0.125, 0.125], ["V", "8b", 0.125, 0.125, 0.625], ["S", "32h", 0.0788, 0.2821, 0.9278]]}}, "values": {"volume_Å3_per_atom": 30.32, "density_g_per_cm3": 3.78, "formation_energy_eV_per_atom": -1.053, "band_gap_eV": 1.38, "least_direct_gap_eV": 1.56, "magnetic_order": "none"}, "measured": ["Measured at an unlisted temperature: a = 5.846 Å, b = 13.943 Å and c = 24.241 Å (Tillinski et al., Zeitschrift für anorganische und allgemeine Chemie, 1998; COD 1509287). The relaxed volume is 1.8% smaller. In the measured cell, the relaxed fractional coordinates put every atom within 0.03 Å of its measured place."], "notes_on_the_results": {"notes": ["Relaxed Cs₂AgVS₄: space group Fddd, 16 atoms in the primitive cell, 30.32 Å³ per atom, 3.78 g/cm³", "Neighbours: Cs has 8 S at 3.45 to 3.86 Å. Ag has 4 S at 2.51 Å and 2 V at 2.90 Å [AgS₄ tetrahedron, angles 94 to 118°]. V has 4 S at 2.18 Å and 2 Ag at 2.90 Å [VS₄ tetrahedron, angles 107 to 114°]. S has 1 V at 2.18 Å, 1 Ag at 2.51 Å (V–S–Ag 76°) and 4 Cs at 3.45 to 3.86 Å.", "Formation energy: −1.053 eV per atom, from bcc Cs (space group Im-3m), fcc Ag (space group Fm-3m), bcc V (space group Im-3m) and orthorhombic S₈ (space group Fddd).", "Magnetism: no moments survive from a start with parallel spins.", "Band gap (rev-vdW-DF2): 1.38 eV, indirect, from a point near k = (0.52, 0, 0.06) to Γ. The least direct gap is 1.56 eV, at a point near k = (0.5, 0, 0.05). Here k is in the reciprocal axes of the conventional cell."]}, "run_times": {"this_calculation": ["VASP, rev-vdW-DF2 single point, 2 runs (16 atoms): 68 s (15 k-points, spin-polarised, light settings) and 2.2 min (48 k-points) on 32 vCPUs (AMD EPYC).", "The learned potential PET-OMat, finite-difference Hessian to precondition DFT's relaxation (16 atoms): 11 s on 4 vCPUs (AMD EPYC).", "VASP, rev-vdW-DF2 relaxation (16 atoms, 15 k-points, 4 steps): 4.7 min on 32 vCPUs (AMD EPYC).", "VASP, rev-vdW-DF2 single point with band energies (16 atoms, 20 k-points, bands at 130 k-points): 8.3 min on 32 vCPUs (AMD EPYC).", "Together these used 8.7 vCPU-hours."]}}